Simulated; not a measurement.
{"formula": "Sr3Ag2", "space_group": "R-3", "property": "surface energy and work function", "of": {"face": "(1 0 -1 1)", "termination": "Ag, with Sr at 0.20 Å and Sr at 0.61 Å beneath it as cut"}, "method": {"name": "r²SCAN on a slab", "program": "dft", "known_error": "In our r²SCAN tests, work functions were 0.2 eV too low on average and up to 0.7 (37 faces of 16 crystals), and five elements' mean surface energies within 21% of measurement; compounds' are untested."}, "notes": ["The surface stress is rough: in our test on one face of a metal, it went from 0.8 to 1.9 N/m with the mesh and the thickness.", "The cut breaks 14.6 Sr–Sr (4.07 to 4.35 Å), 11.7 Sr–Ag (3.26 to 3.95 Å) and 1.5 Ag–Ag (2.92 Å) bonds per nm², for the two new faces together.", "The slab is bare and stoichiometric. A learned potential (PET-OMat) chose its cut and starting positions, from which r²SCAN relaxed it. A reconstruction may have been missed, and no other thickness was tried."], "caution": "The crystal's structure or ground state is in some doubt; see the notes after the results.", "structure": {"cell": {"a": 10.006, "c": 18.578}, "sites": [["Sr", "3a", 0, 0, 0], ["Sr", "6c", 0, 0, 0.2067], ["Sr", "18f", 0.0191, 0.2598, 0.5943], ["Ag", "18f", 0.0259, 0.6006, 0.5618]], "relaxed_in": "r²SCAN", "starting_structure": "a measured one from the Crystallography Open Database", "slab": {"atoms": 30, "thickness_A": 15.7, "surface_cell": {"a": 8.47, "b": 8.47, "gamma": 107.6}}}, "values": {"surface_energy_J_per_m2": 0.46, "work_function_eV": 2.71, "tensile_surface_stress_averaged_over_directions_N_per_m": 0.0, "outer_atoms_move_out_from_slab_middle_A": {"Ag": -0.24}}, "ground_state": {"method": "r²SCAN", "program": "dft", "energy_above_hull_meV_per_atom": 0, "magnetic_order": "none"}, "notes_on_the_results": {"notes": ["The remaining notes are on the crystal's structure and ground state.", "Learned potentials relaxed some other structures of this formula and put them higher, and DFT didn't calculate them, so one may still be lower."]}, "run_times": {"this_property": ["The learned potential PET-OMat, first guess at the structure, which DFT may not use (15 atoms): 8 s on 4 vCPUs (Intel Xeon).", "The learned potential PET-OMat, screening and relaxations of candidate slabs, 3 runs (at most 112 atoms): from 59 s (1 face) to 2.9 min (15 faces) on 16 vCPUs, summing to 4.9 min.", "r²SCAN relaxation in a fixed cell (30 atoms, 25 k-points, cell with vacuum, 4 steps): 63 s on 16 vCPUs (AMD EPYC).", "r²SCAN single point, 2 runs: 2.5 min (15 atoms, 441 k-points) and 3.2 min (30 atoms, 49 k-points, cell with vacuum) on 4 vCPUs (Intel Xeon 6975P-C).", "r²SCAN single point (30 atoms, 264 k-points): 2.8 min on 16 vCPUs (Intel Xeon).", "r²SCAN relaxation in a fixed cell, 5 runs (cell with vacuum): from 42 s (30 atoms, 16 k-points, 4 steps) to 3.0 min (60 atoms, 12 k-points, 5 steps) on 16 vCPUs (AMD EPYC), summing to 9.6 min.", "r²SCAN single point, 8 runs: from 41 s (30 atoms, 36 k-points, cell with vacuum) to 3.0 min (60 atoms, 24 k-points, cell with vacuum) on 16 vCPUs (AMD EPYC), summing to 14 min.", "Together these used 8.9 vCPU-hours.", "These runs were for 6 cuts of its faces together."]}}